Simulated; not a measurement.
{"formula": "In6S7", "space_group": "P2_1/m", "property": "an insulator's quasiparticle gap, with spin–orbit coupling", "method": {"name": "G₀W₀ with spin–orbit coupling, starting from the crystal as relaxed in r²SCAN", "program": "dft", "run_in": "G₀W₀ with spin–orbit coupling", "as_run": ["G₀W₀ from r²SCAN, by the DFT code, on the structure that r²SCAN relaxed in the DFT code, with the screening's full dependence on frequency and without phonons. Each band edge is then moved as spin–orbit coupling moves it in r²SCAN."], "by_quantity": ["band gap, least direct gap: G₀W₀ from r²SCAN, plus r²SCAN's shift by spin–orbit coupling"], "in_general": "One step of many-body perturbation theory corrects the band edges, usually r²SCAN's. With elements beyond Ni, each then moves as spin–orbit coupling moves it in r²SCAN. Excitons and phonons are left out. On 23 heavy-atom crystals it missed measured gaps by 0.2 eV on average and 0.9 at worst, mostly too wide. Beyond those, CsF's was 0.8 too narrow. Copper's filled d levels make gaps about 1 eV too narrow, probably partly because our basis is incomplete. The DFT code calculates the quasiparticle levels, and r²SCAN's with and without the coupling. Our own scripts extrapolate the first in plane waves and k-points, interpolate them onto the crystal's denser bands, and add the coupling's effect.", "caveats": ["No parameter was fitted to measurement, but r²SCAN is G₀W₀'s usual start here because it came nearest to measured gaps in tests, which may have included this crystal."]}, "notes": ["G₀W₀ from r²SCAN, by the DFT code, on the structure that r²SCAN relaxed in the DFT code, with the screening's full dependence on frequency and without phonons. Each band edge is then moved as spin–orbit coupling moves it in r²SCAN."], "caution": "Some of these results are doubtful; see the notes after them.", "structure": {"cell": {"a": 9.168, "b": 3.906, "c": 17.39, "beta": 101.98}, "sites": [["In", "2e", 0.0239, 0.25, 0.1035], ["In", "2e", 0.0711, 0.25, 0.6238], ["In", "2e", 0.327, 0.25, 0.9689], ["In", "2e", 0.4719, 0.25, 0.7768], ["In", "2e", 0.6442, 0.25, 0.4531], ["In", "2e", 0.8172, 0.25, 0.6875], ["S", "2e", 0.1163, 0.25, 0.8485], ["S", "2e", 0.1671, 0.25, 0.4971], ["S", "2e", 0.2381, 0.25, 0.2286], ["S", "2e", 0.537, 0.25, 0.0894], ["S", "2e", 0.5583, 0.25, 0.5898], ["S", "2e", 0.7511, 0.25, 0.324], ["S", "2e", 0.8313, 0.25, 0.9675]], "relaxed_in": "r²SCAN", "starting_structure": "a measured one from the Crystallography Open Database"}, "values": {"band_gap_by_G₀W₀_plus_r²SCAN's_shift_by_spin–orbit_coupling_in_eV": 1.07, "least_direct_gap_by_G₀W₀_plus_r²SCAN's_shift_by_spin–orbit_coupling_in_eV": 1.07, "excess_of_the_least_direct_gap_over_the_band_gap_by_G₀W₀_plus_r²SCAN's_shift_by_spin–orbit_coupling_in_eV": 0}, "notes_on_the_results": {"notes": ["Band gap in G₀W₀, with spin–orbit coupling: 1.07 eV, direct, at the zone-boundary point k = (0, 0, 0.5). Here k is in the reciprocal axes of the conventional cell. Without the coupling the band gap is 1.07 eV. The steps and the error that follow are of that gap.", "In r²SCAN, G₀W₀'s two edge states lie 0.47 eV apart. With bare exact exchange in place of r²SCAN's exchange and correlation they would lie 5.0 eV apart, so screening takes back 3.9 eV. The quasiparticles' weights Z are 0.77 at the top and 0.78 at the bottom.", "Convergence: 10 k-points, with the screening and the empty bands cut off at 100 eV, give an unconverged 1.02 eV. Extrapolating the mesh, from 6 and 10 points, changes that by −0.01 eV. Extrapolating the basis, by runs with harder PAW files and cutoffs of up to 260 eV on a coarser mesh, and by a remainder that is fitted to higher cutoffs in small cells, changes it by +0.06 eV. An edge lies between the mesh's points, where the correction is interpolated. The numerical error is about ±0.06 eV, mostly from the basis."], "on_the_method": {"caveats": ["An edge lies between the mesh's points, where the correction is interpolated. The numerical error is about ±0.06 eV, mostly from the basis."], "uncertainty_of_the_calculation": {"band gap": "0.06 eV"}}}, "run_times": {"this_calculation": ["G₀W₀@r²SCAN quasiparticle energies with their ground state, 3 runs (26 atoms): from 37 s (6 k-points, 1,503 bands, 100 eV screening cutoff) to 82 s (2 k-points, 3,100 bands, 165 eV screening cutoff) on 16 vCPUs, summing to 3.2 min.", "G₀W₀@r²SCAN quasiparticle energies with their ground state, 2 runs (26 atoms, 2 k-points): 42 s (1,503 bands, 100 eV screening cutoff) and 71 s (1,656 bands, 105 eV screening cutoff) on 4 vCPUs (AMD EPYC).", "G₀W₀@r²SCAN quasiparticle energies with their ground state (26 atoms, 2 k-points, 5,967 bands, 260 eV screening cutoff): 2.6 min on 60 vCPUs (AMD EPYC).", "r²SCAN single point with band energies (26 atoms, 48 k-points, bands at 6 k-points): 7 s on 16 vCPUs (AMD EPYC).", "r²SCAN+SOC single point with band energies (26 atoms, 24 k-points, with a search for the band edges over many further k-points): 24 s on 16 vCPUs (AMD EPYC).", "Together these used 3.8 vCPU-hours."]}}